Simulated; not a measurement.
{"formula": "CaGa2Ge", "space_group": "Pnma", "property": "optical response and colour of a metal", "method": {"name": "r²SCAN", "program": "dft", "known_error": "In our tests on 21 metals, its reflectance near 633 nm missed the measured one by 4 percentage points in the median, but by 19 to 28 in copper, TiN and AuAl₂, and in an earlier test by 38 in VN."}, "notes": ["The spectrum is that of independent particles, without local fields or spin–orbit coupling. The free electrons' damping isn't calculated, but taken as 0.1 eV. The transitions between bands are smeared by 0.1 eV, and their lifetimes, which would smooth peaks and dips, are left out.", "A reflectance is a flat surface's at normal incidence, and the colour is that of its mirror reflection in daylight. They and ε are means over polarisations. The film is free-standing and has that mean ε, and the sunlight is AM1.5G. The sphere is far smaller than the wavelength, and a value for a range is a mean over photon energy. The dip is the lowest clear local minimum from 390 to 750 nm, and its place is only rough.", "The lowest plasmon is taken as the first energy at which ε₁ rises through zero with an ε₂ under 2, or under 5 if that zero is sharp. The strongest peak of energy loss can lie far higher. Over 8 eV ε₁ often grazes zero, so the plasmon can be many eV wide, and another zero could have counted. Its energy hasn't been tested against measurement."], "structure": {"cell": {"a": 7.235, "b": 4.315, "c": 10.873}, "sites": [["Ca", "4c", 0.1285, 0.25, 0.1378], ["Ga", "4c", 0.0393, 0.25, 0.6467], ["Ga", "4c", 0.1729, 0.25, 0.8567], ["Ge", "4c", 0.159, 0.25, 0.4265]], "relaxed_in": "r²SCAN", "starting_structure": "a calculated one from the Alexandria database"}, "values": {"unscreened_plasma_energy_of_free_electrons_eV": 2.94, "least_unscreened_plasma_energy_over_polarisations_eV": 1.57, "polarisation_of_plasmon_and_onset": "along b", "lowest_plasmon_eV": 13.58, "interband_onset_eV": null, "reflectance_percent": {"450 nm": 57, "550 nm": 62, "633 nm": 62, "650 nm": 62}, "permittivity_at_633_nm": {"ε1": 0.13, "ε2": 32}, "dip_in_reflectance": {"wavelength_nm": 420, "reflectance_percent": 55}, "interband_ε2": {"0.5 eV": 49, "0.75 eV": 40, "1 eV": 31, "1.25 eV": 26, "1.5 eV": 30, "2 eV": 31, "3 eV": 19, "5 eV": 6.3}, "colour_CIELAB": {"L*": 83, "a*": -1, "b*": 4, "C*": 4}, "sunlight_absorbed_by_an_opaque_piece_percent": 39, "daylight_through_a_10_nm_film_percent": 16, "width_of_hyperbolic_range_eV": 0.0, "absorption_of_a_small_sphere_in_water_um2_per_um3": {"400 to 700 nm": 12, "700 to 1350 nm": 3.0}, "mean_interband_ε2_from_800_to_2500_nm": 33}, "ground_state": {"method": "r²SCAN", "program": "dft", "energy_above_hull_meV_per_atom": 103, "magnetic_order": "none"}, "notes_on_the_results": {"notes": ["The free electrons' plasma energy is 2.94 eV (1.7 along a, 4.5 along b and 1.6 along c). The plasmon is given for light polarised along b, where the crystal conducts best. With the transitions between bands, the lowest plasmon lies at 13.58 eV, where that polarisation's ε₁ rises through zero and ε₂, with the free electrons' part, is 0.16.", "Up to 8 eV, the mean ε₂ of the transitions between bands has a local peak of 33 at 1.7 eV. For light polarised along b, the ε₂ of the transitions between bands is already over 1 at 0.3 eV, the lowest energy that is looked at, so no onset is given. A clear window, in which it stays under 1 just above the plasmon, is looked for only where the plasmon lies under 5 eV.", "At 633 nm, by axis, ε is 5.2 + 40i along a, −11 + 26i along b and 6.6 + 31i along c. Depending on the polarisation, it reflects 63% along a, 67% along b and 58% along c, a contrast of 9 points.", "The absorption of a small sphere of it in water has no strong, clear peak between 0.5 and 5 eV, but rises to 72 μm² per μm³ by 5 eV. The sphere's plasmon needs ε₁ near −3.5 and a small ε₂.", "From 0.3 eV, the lowest energy that is looked at, to 2.51 eV, ε₁ is negative for one polarisation and positive for another, and that is the widest of several such stretches. But to count as hyperbolic it has to be larger in size than ε₂ in both, and no such range is 0.05 eV wide. Within that stretch it comes nearest at 0.55 eV, where ε is 18 + 19i along a, −87 + 95i along b and 18 + 33i along c."]}, "run_times": {"this_property": ["r²SCAN single point with independent-particle optics (16 atoms, 160 k-points, 40-point k-mesh for the optics, 217 bands, k·p interpolation between the k-points): 4.6 min on 4 vCPUs (Intel Xeon)."]}}